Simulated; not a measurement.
{"formula": "Rb2CrO3", "space_group": "C2/c", "property": "magnetic ordering temperature, exchange couplings and magnons", "method": {"name": "r²SCAN+U (U = 1 eV on Cr) fit to collinear orders' energies, with a classical Monte Carlo", "program": "The DFT code and UppASD 6.0.2", "known_error": "On oxides and fluorides with a U it was mostly too low, and came within a quarter of the measured ordering temperature for 7 of 9 in our first test but only 1 of 11 in a second, where it gave 0.1 to 2 times the measured one, and it was far too high for a ferromagnetic iodide."}, "notes": ["These values belong to the calculated collinear order, which may well not be the real one, and another order would have others.", "The couplings are from the energies of collinear orders, with the relaxed crystal held. 16 runs were made, in cells of up to 24 atoms. The k-meshes have 24 to 50 points.", "The Curie–Weiss temperature is much rougher than an ordering temperature, and can have the wrong sign where couplings compete.", "A coupling's neighbours are the number of such pairs that an atom of its first site has, on average.", "With the same couplings, quantum spins S would have mean-field and Curie–Weiss temperatures (S + 1)/S times as large as these classical ones.", "With a U the couplings and magnons may still be too strong. Classical spins order too low, which can hide that in the temperature.", "The remaining notes are on the crystal's structure and ground state.", "In our tests on oxides, the gap in r²SCAN with a U missed measured ones by 0.5 eV on average, and was about as often too wide as too narrow.", "r²SCAN+U can choose the wrong magnetic order, or give one to a crystal that really has none."], "caution": "Some of these results are doubtful; see the notes after them.", "values": {"curie_temperature_K": 20, "mean_field_temperature_K": 126, "curie_weiss_temperature_K": 126, "model_keeps_the_order": true, "magnon_bandwidth_meV": 65, "spin_wave_stiffness_meV_Å2": 12, "exchange_stiffness_pJ_per_m": 0.1, "mean_spins_with_what_they_induce_μB": {"Cr": 2.0}, "chief_couplings": [{"pair": "Cr–Cr", "distance_Å": 2.92, "neighbours": 2, "J_meV": 16.0}, {"pair": "Cr–Cr", "distance_Å": 6.32, "neighbours": 4, "J_meV": 0.01}, {"pair": "Cr–Cr", "distance_Å": 6.59, "neighbours": 2, "J_meV": 0.02}, {"pair": "Cr–Cr", "distance_Å": 6.81, "neighbours": 2, "J_meV": 0.18}, {"pair": "Cr–Cr", "distance_Å": 7.32, "neighbours": 2, "J_meV": 0.04}]}, "structure": {"cell": {"a": 10.313, "b": 7.317, "c": 5.432, "beta": 95.58}, "sites": [["Rb", "8f", 0.1617, 0.1451, 0.2248], ["Cr", "4e", 0, 0.5734, 0.25], ["O", "4e", 0, 0.8121, 0.25], ["O", "8f", 0.1156, 0.4648, 0.4748]], "relaxed_in": "r²SCAN+U (U = 1 eV on Cr)", "starting_structure": "a calculated one from the Alexandria database"}, "ground_state": {"method": "r²SCAN+U", "program": "dft", "energy_above_hull_meV_per_atom": 12, "magnetic_order": "ferromagnetic", "kind_of_order_is_decided_in_this_method": false}, "notes_on_the_results": {"notes": ["They are fitted to E = −Σ J e·e over pairs of unit vectors, so a positive J favours parallel spins. There are 7 couplings, out to 7.3 Å, which take in those of longer bonds. Of the couplings, 2 are too small to tell from none, and taken as none. The fit has no separate term for one bond within that reach, at 7.32 Å, so its coupling is either missing or taken in by others. The fit misses the energies by 0.02 meV per spin, where those energies span 32 meV per spin.", "All of one atom's couplings add up to: Cr +32.6 meV.", "In the model this order is stable against every small turn, so no spiral, canting or other order lies lower.", "In one direction its order has next to no stiffness, since its layers or chains are hardly coupled or since couplings cancel, and a lone layer or chain of such spins never quite orders. So the Monte Carlo's figure is only an estimate: the temperature at which the order spreads across the finite sample that was simulated, or across one of its layers. Whether and where the real crystal orders would depend on its anisotropy and on quantum fluctuations, which are left out.", "The magnons are from linear spin-wave theory without anisotropy. Their stiffness is the geometric mean of three principal values that run from 1.3 to 120 meV Å².", "The remaining notes are on the crystal's structure and ground state.", "The magnetic order is undecided, since the lowest states are too close to rank with confidence."]}, "run_times": {"this_property": ["r²SCAN+U single point, 2 runs (12 atoms, 50 k-points, spin-polarised): 28 to 47 s each on 4 vCPUs (Intel Xeon).", "r²SCAN+U single point, 14 runs (24 atoms, spin-polarised): from 11 s to 26 s (both of those: 30 k-points) on 16 vCPUs (Intel Xeon), summing to 4.0 min.", "UppASD, classical Heisenberg Monte Carlo temperature scan with the model's ground state and spin waves (2 spins and 12 couplings per cell, supercells of some thousands of spins): 19 s on 16 vCPUs (AMD EPYC).", "Together these used 74 vCPU-minutes."]}}